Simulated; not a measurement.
{"formula": "ScPd2Au2", "space_group": "C2/m", "property": "optical response and colour of a metal", "method": {"name": "r²SCAN", "program": "dft", "known_error": "In our tests on 21 metals, its reflectance near 633 nm missed the measured one by 4 percentage points in the median, but by 19 to 28 in copper, TiN and AuAl₂, and in an earlier test by 38 in VN."}, "notes": ["The spectrum is that of independent particles, without local fields or spin–orbit coupling. The free electrons' damping isn't calculated, but taken as 0.1 eV. The transitions between bands are smeared by 0.1 eV, and their lifetimes, which would smooth peaks and dips, are left out.", "A reflectance is a flat surface's at normal incidence, and the colour is that of its mirror reflection in daylight. They and ε are means over polarisations. The film is free-standing and has that mean ε, and the sunlight is AM1.5G. The sphere is far smaller than the wavelength, and a value for a range is a mean over photon energy. The dip is the lowest clear local minimum from 390 to 750 nm, and its place is only rough.", "r²SCAN puts the filled d bands of Au too high, so any transitions from them begin too low, in a true metal by some tenths of an eV.", "The lowest plasmon is taken as the first energy at which ε₁ rises through zero with an ε₂ under 2, or under 5 if that zero is sharp. The strongest peak of energy loss can lie far higher. Over 8 eV ε₁ often grazes zero, so the plasmon can be many eV wide, and another zero could have counted. Its energy hasn't been tested against measurement."], "structure": {"cell": {"a": 9.151, "b": 4.012, "c": 9.123, "beta": 90.39}, "sites": [["Sc", "4i", 0.2433, 0, 0.2446], ["Pd", "4i", 0.3518, 0, 0.9482], ["Pd", "4i", 0.4516, 0, 0.6512], ["Au", "4i", 0.0544, 0, 0.8527], ["Au", "4i", 0.1492, 0, 0.5492]], "relaxed_in": "r²SCAN", "starting_structure": "a calculated one from the Alexandria database"}, "values": {"unscreened_plasma_energy_of_free_electrons_eV": 3.87, "least_unscreened_plasma_energy_over_polarisations_eV": 3.13, "polarisation_of_plasmon_and_onset": "in the direction in which the crystal conducts best", "lowest_plasmon_eV": 10.06, "interband_onset_eV": null, "reflectance_percent": {"450 nm": 47, "550 nm": 52, "633 nm": 48, "650 nm": 47}, "permittivity_at_633_nm": {"ε1": 6.7, "ε2": 18}, "dip_in_reflectance": {"wavelength_nm": 690, "reflectance_percent": 47}, "interband_ε2": {"0.5 eV": 64, "0.75 eV": 42, "1 eV": 27, "1.25 eV": 18, "1.5 eV": 18, "2 eV": 18, "3 eV": 16, "5 eV": 6.3}, "colour_CIELAB": {"L*": 77, "a*": -4, "b*": 3, "C*": 5}, "sunlight_absorbed_by_an_opaque_piece_percent": 45, "daylight_through_a_10_nm_film_percent": 22, "width_of_hyperbolic_range_eV": 0.0, "absorption_of_a_small_sphere_in_water_um2_per_um3": {"400 to 700 nm": 13, "700 to 1350 nm": 6.9}, "mean_interband_ε2_from_800_to_2500_nm": 31}, "ground_state": {"method": "r²SCAN", "program": "dft", "energy_above_hull_meV_per_atom": 49, "magnetic_order": "none"}, "notes_on_the_results": {"notes": ["The free electrons' plasma energy is 3.87 eV (4.3 along a, 4.1 along b and 3.1 along c). The plasmon is given for light polarised in the direction in which the crystal conducts best. That polarisation's ε₁ first rises through zero at 1.32 eV, but with an ε₂ of 19 that is too damped to count as a plasmon. The lowest zero that is sharp, or has little loss, is the plasmon at 10.06 eV.", "Up to 8 eV, the mean ε₂ of the transitions between bands has local peaks of 21 at 2.2 eV and 19 at 3.4 eV. For light polarised in the direction in which the crystal conducts best, the ε₂ of the transitions between bands is already over 1 at 0.3 eV, the lowest energy that is looked at, so no onset is given. A clear window, in which it stays under 1 just above the plasmon, is looked for only where the plasmon lies under 5 eV.", "At 633 nm, depending on the polarisation, the reflectance runs from 47 to 49%, a contrast of 2 points.", "The absorption of a small sphere of it in water has no strong, clear peak between 0.5 and 5 eV, but rises to 84 μm² per μm³ by 5 eV. The sphere's plasmon needs ε₁ near −3.5 and a small ε₂.", "From 1.27 eV to 1.59 eV, ε₁ is negative for one polarisation and positive for another, and that is the widest of several such stretches. But to count as hyperbolic it has to be larger in size than ε₂ in both, and no such range is 0.05 eV wide. Within that stretch it comes nearest at 1.41 eV, where ε is −2.4 + 17i along b and 2.5 + 19i at 44° from c."]}, "run_times": {"this_property": ["r²SCAN single point with independent-particle optics (10 atoms, 384 k-points, 192-point k-mesh for the optics, 168 bands, k·p interpolation between the k-points): 43 s on 16 vCPUs (AMD EPYC)."]}}